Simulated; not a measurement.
{"formula": "C10H18MgN12O6", "space_group": "P-1", "property": "band gap", "method": {"name": "HSE06, without phonons or spin–orbit coupling, but for the values that name the coupling", "program": "dft", "known_error": "In our tests on crystals of molecules or rare-gas atoms, HSE06's gap was 2 to 4.6 eV narrower than our G₀W₀'s and 3.8 narrower than one measured band gap, though 0.3 above one edge of absorption."}, "notes": ["Coordinates of k are in the reciprocal axes of the conventional cell."], "values": {"band_gap_eV": 4.11, "gap_type": "direct", "valence_top_at": "zone-boundary point k = (0, 0, 0.5)", "conduction_bottom_at": "zone-boundary point k = (0, 0, 0.5)", "least_direct_gap_eV": 4.11, "band_gap_with_spin_orbit_eV": 4.11}, "structure": {"cell": {"a": 7.652, "b": 7.791, "c": 8.494, "alpha": 62.24, "beta": 68.99, "gamma": 78.17}, "sites": [["Mg", "1a", 0, 0, 0], ["C", "2i", 0.177, 0.6356, 0.492], ["C", "2i", 0.2583, 0.5931, 0.7405], ["C", "2i", 0.3423, 0.7281, 0.3722], ["C", "2i", 0.4205, 0.6955, 0.62], ["C", "2i", 0.4585, 0.2609, 0.3059], ["O", "2i", 0.0543, 0.9801, 0.7517], ["O", "2i", 0.1245, 0.7227, 0.1098], ["O", "2i", 0.2556, 0.1116, 0.9012], ["N", "2i", 0.1374, 0.564, 0.6767], ["N", "2i", 0.2319, 0.1722, 0.2784], ["N", "2i", 0.2847, 0.1961, 0.3994], ["N", "2i", 0.3676, 0.2199, 0.1188], ["N", "2i", 0.4643, 0.758, 0.4351], ["N", "2i", 0.4881, 0.723, 0.8686], ["H", "2i", 0.0343, 0.0704, 0.2746], ["H", "2i", 0.0503, 0.6069, 0.1711], ["H", "2i", 0.0772, 0.6211, 0.4361], ["H", "2i", 0.1364, 0.0663, 0.6302], ["H", "2i", 0.2509, 0.7018, 0.0334], ["H", "2i", 0.2281, 0.5329, 0.8904], ["H", "2i", 0.3075, 0.1569, 0.9652], ["H", "2i", 0.3412, 0.148, 0.7733], ["H", "2i", 0.3753, 0.7805, 0.2224]], "relaxed_in": "r²SCAN+rVV10", "starting_structure": "a measured one from the Crystallography Open Database"}, "ground_state": {"method": "r²SCAN+rVV10", "program": "dft", "energy_above_hull_meV_per_atom": 205, "band_gap_eV": 3.3, "magnetic_order": "none"}, "notes_on_the_results": {"notes": ["The conduction bands are as low at Γ, to within 0.01 eV.", "Spin–orbit coupling doesn't change the gap in r²SCAN on this structure, and so is taken not to change HSE06's.", "The remaining notes are on the crystal's structure and ground state.", "Its volume ends 10% smaller than in the measured structure from which it began. The calculation leaves out thermal and zero-point expansion."]}, "run_times": {"this_property": ["HSE06 single point with band energies (47 atoms, 18 k-points, bands at 6 k-points): 28 s on 16 vCPUs (Intel Xeon).", "r²SCAN single point, 2 runs (47 atoms): 9 s (3×3×3 k-mesh) and 27 s (100 k-points) on 16 vCPUs (Intel Xeon).", "r²SCAN single point with band energies, 3 runs (47 atoms, 3×3×3 k-mesh): from 15 s (bands at 31 k-points) to 24 s (bands at 124 k-points) on 16 vCPUs (Intel Xeon), summing to 60 s.", "r²SCAN+SOC single point with band energies (47 atoms, 3×3×3 k-mesh, with a search for the band edges over many further k-points): 30 s on 16 vCPUs (Intel Xeon).", "Together these used 41 vCPU-minutes.", "Of these, the runs added for a study of the band edges with spin–orbit coupling (methods run: r²SCAN, r²SCAN+SOC) used 34 vCPU-minutes.", "A calculation may also rest on runs that weren't added for it."]}}